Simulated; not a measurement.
{"formula": "Hf5Ga2C3", "space_group": "R-3m", "property": "core-level shift in X-ray photoemission", "of": {"line": "C 1s", "reference": "graphite, in space group 194"}, "method": {"name": "r²SCAN without spin–orbit coupling, with a core electron lifted to the Fermi level on one atom in a supercell of 160 atoms, and the valence electrons relaxed (ΔSCF). Our own script subtracts the reference crystal's result", "program": "VASP 6.6.1", "known_error": "In our tests on 43 lines of metals it missed the measured shifts by 0.3 eV on average, and Pd's and Pt's in intermetallics were about 0.6 too high."}, "notes": ["The sites of C are numbered as the structure lists them, and a value without a site is the mean over its atoms.", "A positive shift is a higher binding energy than the reference's. The initial-state part is from the level's depth in the ground state, and the screening part is positive where the hole is screened less well than in the reference. Satellites, vibrations and surfaces are left out.", "The level's depth is from the crystal's own cell, and the screening part from two runs of the supercell with the same settings, with the hole and without. There the hole's atom is a species of its own, and the others may have softer PAW files.", "The reference was calculated at its measured structure."], "structure": {"cell": {"a": 3.287, "c": 49.672}, "sites": [["Hf", "3a", 0, 0, 0], ["Hf", "6c", 0, 0, 0.1918], ["Hf", "6c", 0, 0, 0.2819], ["Ga", "6c", 0, 0, 0.0967], ["C", "3b", 0, 0, 0.5], ["C", "6c", 0, 0, 0.3613]], "relaxed_in": "r²SCAN", "starting_structure": "a calculated one, made by putting other elements into a structure from the Materials Project or the Crystallography Open Database and relaxing it with the learned potential PET-OMat"}, "values": {"binding_energy_from_the_fermi_level_eV": 281.87, "binding_energy_shift_eV": -2.53, "initial_state_part_eV": -1.43, "screening_part_eV": -1.1, "binding_energy_from_the_fermi_level_by_site_eV": {"C1": 281.92, "C2": 281.84}, "binding_energy_shift_by_site_eV": {"C1": -2.48, "C2": -2.56}, "initial_state_part_by_site_eV": {"C1": -1.41, "C2": -1.45}, "screening_part_by_site_eV": {"C1": -1.07, "C2": -1.11}, "counted_from": "the Fermi level", "reference_counted_from": "the Fermi level"}, "ground_state": {"method": "r²SCAN", "program": "our DFT code", "energy_above_hull_meV_per_atom": 9, "magnetic_order": "none"}, "run_times": {"this_property": ["VASP, r²SCAN ground state with its core levels, 2 runs: 23 s (4 atoms, 7,290 k-points) and 2.6 min (10 atoms, 625 k-points) on 16 vCPUs (AMD EPYC).", "VASP, r²SCAN ΔSCF core-level binding energy from a ground state and a core-hole run, 3 runs: from 6.3 min (96 atoms, 48 k-points) to 69 min (160 atoms, 16 k-points) on 16 vCPUs, summing to 2.1 h.", "Together these used 34 vCPU-hours.", "Its runs, timed or not, include those on its reference."]}}